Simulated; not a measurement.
{"formula": "Sc4IrZnGa2", "space_group": "R-3m", "property": "surface energy and work function", "of": {"face": "(1 0 -1 1)", "termination": "half a plane of Zn, with Sc at 0.51 Å beneath it as cut"}, "method": {"name": "r²SCAN on a slab", "program": "dft", "known_error": "In our r²SCAN tests, work functions were 0.2 eV too low on average and up to 0.7 (37 faces of 16 crystals), and five elements' mean surface energies within 21% of measurement; compounds' are untested."}, "notes": ["The surface stress is rough: in our test on one face of a metal, it went from 0.8 to 1.9 N/m with the mesh and the thickness.", "The cut leaves half of one plane on each side, and a face that ends in a whole plane can have very different values.", "The cut breaks 16.6 Sc–Ga (2.81 to 2.92 Å), 13.8 Sc–Sc (3.23 to 3.40 Å), 11.1 Sc–Zn (2.89 to 2.92 Å), 8.3 Zn–Ga (3.25 Å) and 5.5 Sc–Ir (2.84 Å) bonds per nm², for the two new faces together.", "The slab is bare and stoichiometric. A learned potential (PET-OMat) chose its cut and starting positions, from which r²SCAN relaxed it. A reconstruction may have been missed, and no other thickness was tried.", "The values leave out spin–orbit coupling."], "structure": {"cell": {"a": 4.676, "c": 22.815}, "sites": [["Sc", "6c", 0, 0, 0.1213], ["Sc", "6c", 0, 0, 0.3722], ["Ir", "3a", 0, 0, 0], ["Zn", "3b", 0, 0, 0.5], ["Ga", "6c", 0, 0, 0.2462]], "relaxed_in": "r²SCAN", "starting_structure": "a calculated one from the Alexandria database", "slab": {"atoms": 48, "thickness_A": 12.0, "surface_cell": {"a": 4.68, "b": 15.45, "gamma": 90.0}}}, "values": {"surface_energy_J_per_m2": 1.45, "work_function_eV": 3.61, "tensile_surface_stress_averaged_over_directions_N_per_m": 1.2, "outer_atoms_move_out_from_slab_middle_A": {"Zn": -0.12}}, "ground_state": {"method": "r²SCAN", "program": "dft", "energy_above_hull_meV_per_atom": 22, "magnetic_order": "none"}, "notes_on_the_results": {"notes": ["Another cut of this face gives 1.52 J/m², as the mean of its two sides."]}, "run_times": {"this_property": ["The learned potential PET-OMat, first guess at the structure, which DFT may not use (8 atoms): 10 s on 4 vCPUs (AMD EPYC).", "The learned potential PET-OMat, screening and relaxations of candidate slabs, 3 runs (at most 112 atoms): from 28 s (1 face) to 4.5 min (15 faces) on 16 vCPUs (AMD EPYC), summing to 5.6 min.", "r²SCAN relaxation in a fixed cell, 5 runs (cell with vacuum): from 19 s (16 atoms, 64 k-points, 4 steps) to 95 s (32 atoms, 40 k-points, 8 steps) on 16 vCPUs, summing to 4.9 min.", "r²SCAN single point, 8 runs: from 26 s (16 atoms, 144 k-points, cell with vacuum) to 2.8 min (24 atoms, 84 k-points, cell with vacuum) on 16 vCPUs (Intel Xeon), summing to 13 min.", "r²SCAN single point, 2 runs (8 atoms): 88 s (1,296 k-points) and 92 s (1,372 k-points) on 4 vCPUs (Intel Xeon).", "Together these used 6.4 vCPU-hours.", "These runs were for 5 cuts of its faces together."]}}